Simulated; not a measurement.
{"film": "amorphous Ga–Zn oxide (Ga:Zn = 1:1)", "defect": "one added O", "series": "Added O atoms in amorphous Ga–Zn oxide (Ga:Zn = 1:1), from site to site", "method": "Plane-wave PAW DFT in our DFT code, at the one k-point (¼, ¼, ¼) and at the film's own fixed lattice. r²SCAN found the structures, with the middle of a smooth cutoff at 330 eV in the searches and then at 540 eV. HSE06, DD-PBE0 and HISS are single points at those structures, at 510 eV. DD-PBE0 has 1/ε∞ = 0.306 of exact exchange, by the film's calculated ε∞, and HISS is a double range-separated hybrid. An even number of electrons was relaxed without spin, and then tested for a lower magnetic state in r²SCAN, but in the hybrids only at a peroxide's saddles with a narrow gap. \"HSE06, relaxed\" is no single point, but has each structure converged again in HSE06. At each charge DFT relaxed starting structures about the site. Where a first round of those gave a form of the wanted sort, with an even number of electrons, a learned potential proposed more. The lowest form of that sort was taken, which needn't be the lowest in the cell. Where hops were searched, it then settled, step by step, into any lower minimum that it reaches with its charge kept, either over less than 0.2 eV or, if that minimum is no hop away, by a way no higher than its lowest hop. The film wasn't annealed about it. At −2 the added O is an oxide ion like the rest, and is taken to be the one that is left over when all O are matched to the perfect film's sites by the least movement. At 0 two O are bonded, as a peroxide. The first starts lay within about 3.5 Å of the chosen O, and were followed wherever they relaxed to. The charge −1, which has one hole within 4.2 Å of the added O, was searched from their forms. A single hole counts as trapped if two atoms have at least 0.45 of its spin in r²SCAN, by Hirshfeld's moments. r²SCAN tends to spread a hole, and to distort the film too little about it. It may find none where a hybrid would, and the hybrids' single points may bind one too weakly. That, or a missed form, would make the correlation energy U too low. So a hole was also relaxed in HSE06 directly, with the metals pushed back from one O near the defect, and the spin set there. It began from r²SCAN's lowest minimum, or from the form with no hole, and r²SCAN's starts may include its result. In \"HSE06, relaxed\", levels and comparisons between sites take the lower of the two forms, unless that hole went over 4.2 Å away. Where it's over 0.1 eV the lower, those comparisons leave out the other methods' values that involve this charge, as a film's means always do. They leave out those values in every method where HSE06's hole didn't stay at the defect, and r²SCAN's lies over 0.2 eV above one that spread or went elsewhere. A formation energy has the Fermi level at the same method's conduction edge, counts O from ½O₂ at rest, and has Kumagai and Oba's correction for a charge's images. A level (q/q′) is the Fermi level at which those charges' lowest forms tie. Unless they say otherwise, levels are counted from the same method's conduction edge in the perfect cell, with its atoms at rest, so a positive one is in the band. The valence edge is that cell's highest filled level, and a level under it means that the holes would rather be in the band. Two charges' forms may lie at different places, and what is calculated from both then includes the energy of that move. The edges are from a 2×2×2 mesh through Γ. Electrons that spread over more than a quarter of the atoms are the band's, and give no value. Atoms' charges and spins, lengths and harmonic wavenumbers are r²SCAN's, the last with all but the defect's own atoms held. A free energy adds the ideal gases, those atoms' modes and an O₂'s spin states, less the chosen O's three modes for each O of the film that those atoms include or replace, and no other change in the film's vibrations or edges. To see whether the glass itself had relaxed, each of r²SCAN's forms was undone and relaxed, which can miss a gain. A form one hop away wasn't, and may include one. It's the end of a hop that was recorded, and others may end lower. In, Ga and Zn count as bonded to O, F or N within 2.65, 2.35 and 2.5 Å, and to Cl within 0.35 more. Two anions are bonded within 2.1 Å, or 2.3 with Cl. A metal's count of O leaves out an added O₂. Its bond to O is broken or made if it passes that length by 0.15 Å on both sides. Coordinates are in Å from the middle of the defect's anions, or from the O that has most of a lone hole, as are a form's distances to the chosen site and to other forms. The film's change leaves out any atom that is added or taken out, with its bonds.", "film's_making": "The film is modelled by 8 cubic, periodic and stoichiometric cells of 162 atoms, with no surface and no hydrogen of their own. A learned potential cooled each from a melt, at 10 K/ps from 1,900 to 700 K, at no pressure. r²SCAN relaxed the cells to zero pressure, though a cube keeps a shear stress of about 1 GPa, and aged them: it put a vacancy (neutral, and +2) or a proton at each O, or a hydride beside each metal atom, relaxed, undid that and relaxed again, and kept any form that was over 0.04 eV lower with no O–O or metal–metal bond. A wider search can still find lower ones. A sputtered or ALD film isn't made so, and its structure may differ.", "known_errors": "At 30 sites of ten such defects in three compositions, r²SCAN's search was repeated with up to twice the starts and other random shakes. Of their 55 forms, 51 kept their energy within 0.05 eV. The other four differed by 0.3 to 0.5 eV (20 to 35% of r²SCAN's mean gap), two each way, so a search can miss a lower form. In cells four times as large, relaxed again in r²SCAN at the lower cutoff and with no new search, 55 formation energies moved by 0.13 eV, and 39 levels by 0.12 (root mean squares; both about 9% of that gap). Those of charged added O, of two holes and of two trapped electrons moved by up to 0.5. At the same structures, 16 r²SCAN levels differed in VASP by 0.04 eV, and 47 formation energies by 0.08 (root mean squares; 3 and 6% of that gap). From each method's conduction edge, 27 two-electron levels of added O, and of N, F or Cl in an O's place, lay on average 0.60 eV higher in r²SCAN than in the RPA with G₀W₀'s edge, and 0.42 higher in HSE06 (20 and 14% of G₀W₀'s gap). DD-PBE0's and HISS's differed from the RPA's by 2 and 4% of it (root mean squares).", "lab_check": "No energy or level of this defect in an amorphous film was compared with a measurement, so those and their trends with composition are unchecked. We found no sound measured energy of a peroxide of In, Ga or Zn. In crystals, the enthalpies of making Li₂O₂, SrO₂ and BaO₂ from their metals' oxides and O₂ were compared with measured ones, at 298 K and with r²SCAN's harmonic modes. HSE06's were too high by 0.29 eV for each added O (a root mean square; 49% of their size), which misses our bar of 0.2 eV, DD-PBE0's by 49%, HISS's by 41% and r²SCAN's by 27%. HSE06's changes between metals were off by 17% of the measured changes, within our bar of 50%. HSE06's gap of amorphous InGaZnO₄ is 21% under measured ones, and DD-PBE0's and HISS's are 8 to 9% over.", "cell": {"atoms": "Ga36 Zn36 O90", "side_Å": 12.61, "film's_density_g/cm³": 5.17}, "site": "cell 1, site 110, an O that was chosen at random, apart from its cell's others", "cell's_gap_eV": {"r²SCAN": 1.7, "HSE06": 2.92, "DD-PBE0": 4.19, "HISS": 3.87, "HSE06, relaxed": 2.95}, "calculated_static_permittivity_in_the_correction": 10.8, "charges": [{"charge": "0", "starting_structures": "48", "it_is": "a peroxide ion", "bonds": ["O–O at 1.490 Å"], "its_anions": [{"atom": "O", "its_metals_(and_how_many_O_each_has)": "Zn at 1.99 Å (5 O), Ga at 2.01 Å (5 O)", "Bader_charge_e": -0.75}, {"atom": "O", "its_metals_(and_how_many_O_each_has)": "Ga at 1.89 Å (4 O)", "Bader_charge_e": -0.7}], "from_the_chosen_site_Å": 3.17, "film's_change": {"furthest_move": "O by 0.63 Å", "move_over_0.5_Å": "1 O", "bonds_broken": "1 Ga–O"}, "atoms_within_3.5_Å_xyz": "O 0.45 0.36 -0.47; O -0.45 -0.36 0.47; Ga -1.58 1.05 1.02; Zn 2.20 -0.02 0.42; Ga 0.73 -1.00 -1.91; O -1.10 -0.71 -2.37; Zn -1.12 1.27 -2.20; O -2.35 1.32 -0.67; O 1.80 -1.99 -0.82; Zn -2.37 -1.24 -0.96; Zn 0.77 2.81 0.18; O 2.16 1.80 1.24; O -0.68 2.59 1.52; O 0.14 2.78 -1.66; O 0.04 0.26 3.31; O 1.65 0.28 -2.93; O -2.41 -2.27 0.65; O 2.54 -0.87 2.15; Zn 0.90 1.85 2.77; Ga 0.98 -1.33 3.04", "its_own_atoms'_wavenumbers_cm⁻¹": [882, 518, 433, 411, 252, 186], "formation_energy_eV": {"r²SCAN": 0.86, "HSE06": 1.04, "DD-PBE0": 1.02, "HISS": 0.98, "HSE06, relaxed": 1.02}, "to_add_for_a_free_energy_eV": {"against": "0.2 bar of O₂"}}, {"charge": "−1", "starting_structures": "9, of which 6 spread the hole over many atoms", "its_anions": [{"atom": "O", "its_metals_(and_how_many_O_each_has)": "Zn at 2.00 Å (4 O), Zn at 2.10 Å (4 O), Zn at 2.22 Å (5 O)", "Bader_charge_e": -0.83, "spin": 0.74}], "atoms_with_at_least_0.1_of_the_hole's_spin": [{"atom": "O", "its_metals_(and_how_many_O_each_has)": "Zn at 2.00 Å (4 O), Zn at 2.10 Å (4 O), Zn at 2.22 Å (5 O)", "Bader_charge_e": -0.83, "spin": 0.74, "is_the_defect's_own_atom": true}], "from_the_chosen_site_Å": 3.75, "film's_change": {"furthest_move": "Zn by 0.94 Å", "move_over_0.5_Å": "3 Zn and 2 O", "bonds_broken": "3 Zn–O", "bonds_made": "1 Ga–O and 1 Zn–O"}, "atoms_within_3.5_Å_xyz": "O 0.00 0.00 0.00; Zn -1.66 1.00 -0.51; Zn 0.62 -1.83 -0.81; Zn 1.48 -0.48 1.58; O 2.36 -1.07 -0.26; Zn -1.51 -1.53 1.50; O 1.00 0.14 -2.43; O -0.33 -0.38 2.67; O -2.64 -0.22 0.64; Ga 2.42 0.50 -1.25; O -0.27 -2.85 0.54; O -1.40 2.47 0.98; O 2.20 2.06 -0.25; O -1.96 -0.97 -2.13; Ga -0.43 -0.92 -3.06; Zn -0.81 1.48 2.90", "formation_energy_eV": {"r²SCAN": -0.23, "HSE06": -0.06, "DD-PBE0": -0.57, "HISS": -0.42, "HSE06, relaxed": -0.09}, "of_which_the_images'_correction_in_r²SCAN_eV": 0.09, "the_hole_as_it_relaxed_in_HSE06_directly,_with_that_method's_lengths_and_spins": {"its_anions": [{"atom": "O", "its_metals_(and_how_many_O_each_has)": "Zn at 2.01 Å (4 O), Zn at 2.10 Å (4 O), Zn at 2.31 Å (5 O)", "spin": 0.83}], "atoms_with_at_least_0.1_of_the_hole's_spin": [{"atom": "O", "its_metals_(and_how_many_O_each_has)": "Zn at 2.01 Å (4 O), Zn at 2.10 Å (4 O), Zn at 2.31 Å (5 O)", "spin": 0.83, "is_the_defect's_own_atom": true}], "from_the_chosen_site_Å": 3.76, "from_the_other_charges'_forms_Å": {"0": 5.5, "−2": 0.3}, "film's_change": {"furthest_move": "Zn by 0.88 Å", "move_over_0.5_Å": "3 Zn and 2 O", "bonds_broken": "3 Zn–O", "bonds_made": "1 Ga–O and 1 Zn–O"}, "formation_energy_eV": {"HSE06, relaxed": -0.09}}}, {"charge": "−2", "starting_structures": "39", "it_is": "an oxide ion", "its_anions": [{"atom": "O", "its_metals_(and_how_many_O_each_has)": "Zn at 1.96 Å (4 O), Zn at 2.03 Å (4 O), Zn at 2.05 Å (5 O), Ga at 2.17 Å (5 O)", "Bader_charge_e": -1.29}], "from_the_chosen_site_Å": 3.75, "film's_change": {"furthest_move": "Zn by 1.13 Å", "move_over_0.5_Å": "3 Zn and 2 O", "bonds_broken": "3 Zn–O", "bonds_made": "1 Ga–O and 1 Zn–O"}, "atoms_within_3.5_Å_xyz": "O 0.00 0.00 0.00; Zn -1.75 0.80 -0.40; Zn 0.32 -1.88 -0.69; Zn 1.11 -0.54 1.64; Ga 1.87 0.36 -1.03; O 2.16 -1.26 -0.17; O 0.83 -0.06 -2.53; O 1.97 2.01 -0.14; Zn -1.80 -1.63 1.60; O -0.65 -0.49 2.81; O -2.88 -0.33 0.69; O -0.55 -2.95 0.64; O -1.66 2.36 1.09; O -2.17 -1.08 -2.05; Ga -0.66 -1.05 -3.02; Zn -1.07 1.38 2.98", "its_own_atoms'_wavenumbers_cm⁻¹": [548, 384, 322], "formation_energy_eV": {"r²SCAN": -1.46, "HSE06": -1.67, "DD-PBE0": -2.67, "HISS": -2.36, "HSE06, relaxed": -1.7}, "of_which_the_images'_correction_in_r²SCAN_eV": 0.46, "to_add_for_a_free_energy_eV": {"against": "0.2 bar of O₂", "100 °C": 0.38}}], "between_the_charges'_forms_in_r²SCAN_Å": {"0 and −1": 5.5, "0 and −2": 5.5, "−1 and −2": 0.3}, "levels_from_the_conduction_edge_eV": {"(0/−2)": {"r²SCAN": -1.16, "HSE06": -1.35, "DD-PBE0": -1.85, "HISS": -1.67, "HSE06, relaxed": -1.36}, "(0/−1)": {"r²SCAN": -1.09, "HSE06": -1.1, "DD-PBE0": -1.59, "HISS": -1.41, "HSE06, relaxed": -1.11}, "(−1/−2)": {"r²SCAN": -1.23, "HSE06": -1.61, "DD-PBE0": -2.1, "HISS": -1.94, "HSE06, relaxed": -1.62}}, "those_levels_over_the_valence_edge_eV": {"(0/−2)": {"r²SCAN": 0.54, "HSE06": 1.56, "DD-PBE0": 2.34, "HISS": 2.19, "HSE06, relaxed": 1.59}, "(0/−1)": {"r²SCAN": 0.61, "HSE06": 1.82, "DD-PBE0": 2.59, "HISS": 2.46, "HSE06, relaxed": 1.84}, "(−1/−2)": {"r²SCAN": 0.47, "HSE06": 1.31, "DD-PBE0": 2.09, "HISS": 1.93, "HSE06, relaxed": 1.33}}, "correlation_energy_U,_the_second_electron's_level_less_the_first's_eV": {"r²SCAN": -0.14, "HSE06": -0.51, "DD-PBE0": -0.51, "HISS": -0.53, "HSE06, relaxed": -0.51}, "stablest_of_these_charges_at_the_conduction_edge,_before_any_hop": {"r²SCAN": "−2", "HSE06": "−2", "DD-PBE0": "−2", "HISS": "−2", "HSE06, relaxed": "−2"}, "those_methods_agree_on_it": true, "notes": ["At charge −1, the film doesn't go back once the defect is undone, but in r²SCAN stays 0.22 eV over where it began.", "At charge −2, the film doesn't go back once the defect is undone, but in r²SCAN stays 0.22 eV over where it began."], "note_on_the_runs": "A run of rough relaxations has up to four, with the time of all and the steps of the longest.", "run_times": ["rough r²SCAN relaxations of a search, in our DFT code, 37 runs (162 to 163 atoms): 52 to 1,237 s each on 4 vCPUs (AMD EPYC, Intel Xeon).", "relaxations with a learned potential, and not DFT, 2 runs (163 atoms): 5 s each on one shared H100.", "r²SCAN relaxation and single point, in our DFT code, 6 runs (162 to 163 atoms): 249 to 625 s each on 8 vCPUs (AMD EPYC, Intel Xeon).", "single points in HSE06, DD-PBE0, HISS, with the search for lower states, in our DFT code, 4 runs (162 to 163 atoms): 39 to 106 s each on one H100.", "HSE06 relaxation and single point, in our DFT code, 5 runs (162 to 163 atoms): 21 to 50 s each on one H100.", "r²SCAN force constants by finite differences, in our DFT code, 3 runs (162 to 163 atoms): 242 to 734 s each on 8 vCPUs (Intel Xeon).", "the molecule O₂ in each method, in our DFT code (2 atoms): 79 s on one H200.", "single points in r²SCAN, HSE06, DD-PBE0, HISS, with the search for lower states, in our DFT code (162 atoms): 133 s on one H100.", "single points in HSE06, with the search for lower states, in our DFT code (162 atoms): 36 s on one H100."]}